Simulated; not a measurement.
{"material": "amorphous Ge₂₆S₅₈Te₁₆", "family": "selector and phase-change alloys", "design": {"base": "S", "second": "Ge", "second_percent": 26, "third": "Te", "third_percent": 16, "fourth": null, "fourth_percent": 0}, "nominal_atomic_percent": {"Ge": 26.0, "S": 58.0, "Te": 16.0}, "method": "A learned potential (a NEP) cooled 6 melts of about 100 atoms (starting temperature 1200 K) at 0.7 K/ps, under 0.3 GPa, and another, PET-MAD, annealed them. r²SCAN+rVV10 then relaxed each glass's atoms and volume at 0 K. The melts were cooled under a load, which was chosen to bring six trial glasses near their measured densities. So fast a quench leaves more disorder than a real glass has, and the composition may really crystallise or unmix. VASP then calculated the cells in r²SCAN+rVV10 at one k-point, without spin. A learned potential proposes how the ions follow a strain or a field, and directions in which it slides are pinned. That can leave one cell's modulus a fifth too high. The moduli are Voigt's averages, an upper bound. Neighbours are counted within 0.4 Å of the sum of their covalent radii but not across four-membered rings, and their means are over the atoms. The mean bond length averages each kind of bond's median. The formation energy is from the elements' crystals and molecules, with no correction. The electrons' responses are plain r²SCAN's. The spectrum is of independent electrons on a finer mesh, with the empty bands raised by HSE06's shift. Tauc's line is fitted where α is 100,000 to 400,000 per cm. The index is at 1550 nm, from that spectrum alone. The index leaves out the defects' absorption, below the Tauc gap or under 0.25 eV in r²SCAN. A nearly gapless cell's index can be a fifth from the others'.", "check_against_measurements": {"summary": "Against measurements on chalcogenide films and glasses, this method's mean error, and its root-mean-square error in a change, were: density 3% low and 4% (32 cases, and 1 with no value); Young's modulus 14% low and 20% (32 cases); index 7% high and 11% (18 cases); dielectric constant κ 4% high and 24% (8 cases, and 2 with no value); Tauc gap 22% low and 29% (27 cases). Over amorphous materials of all sorts, they were 1% high and 2% for 50 bond lengths, and 1% high and 13% for 53 coordination numbers. Between like materials the Tauc gap did no better than predicting no change. There were too few cases to judge dielectric constant κ. No formation energy or thermal conductivity was compared.", "properties": {"density": {"bar": "met", "least_change_taken_as_resolved": "10%"}, "Young's modulus": {"bar": "missed, with an error in a change of 20%, against a bar of 13% and 44% for predicting no change", "least_change_taken_as_resolved": "22%"}, "refractive index": {"bar": "missed, with an error in a change of 11%, against a bar of 3.5% and 22% for predicting no change", "least_change_taken_as_resolved": "13%"}, "mean bond length": {"bar": "missed, with an error in a change of 2.7% among films, against a bar of 2% and 22% for predicting no change", "least_change_taken_as_resolved": "4%"}, "mean coordination number": {"bar": "missed, with an error in a change of 13% (15% among films), against a bar of 10% and 69% for predicting no change", "least_change_taken_as_resolved": "17%"}}, "failed": {"Tauc gap, between like materials": "an error in a change of 29%, against a bar of 9% and 24% for predicting no change"}}, "remarks": ["Tauc's line is fitted to the cells' mean r²SCAN spectrum of independent electrons, raised by that much, where α is 100,000 to 400,000 cm⁻¹."], "density_g_per_cm3": {"mean": 3.276, "standard_error": 0.032, "cells": 6}, "youngs_modulus_gpa": {"mean": 15.844, "standard_error": 1.134, "cells": 6}, "refractive_index": {"mean": 2.363, "standard_error": 0.039, "cells": 4}, "static_dielectric_constant": {"mean": 7.643, "standard_error": 0.339, "cells": 3}, "tauc_gap_ev": {"mean": 1.601, "standard_error": 0.132, "cells": 4}, "mean_coordination": {"mean": 2.537, "standard_error": 0.006, "cells": 6}, "mean_bond_length_angstrom": {"mean": 2.3, "standard_error": 0.003, "cells": 6}, "formation_energy_ev_per_atom": {"mean": -0.205, "standard_error": 0.004, "cells": 6}, "neighbours": {"Ge": {"S": {"number": 3.859, "median_distance_angstrom": 2.236}, "Te": {"number": 0.141, "median_distance_angstrom": 2.605}}, "S": {"Ge": {"number": 1.73, "median_distance_angstrom": 2.236}, "S": {"number": 0.057, "median_distance_angstrom": 2.047}, "Te": {"number": 0.21, "median_distance_angstrom": 2.43}}, "Te": {"Ge": {"number": 0.229, "median_distance_angstrom": 2.605}, "S": {"number": 0.76, "median_distance_angstrom": 2.43}, "Te": {"number": 1.125, "median_distance_angstrom": 2.762}}}, "spectrum": {"note": "Near and below the gap it includes the defect states that so fast a quench leaves.", "photon_energy_ev": [0.6, 1.1, 1.6, 2.1, 2.6, 3.1, 3.6, 4.1, 4.6], "epsilon_2": [0.0, 0.164, 0.415, 0.808, 2.156, 3.175, 4.344, 4.988, 5.047]}, "notes_on_the_results": {"remarks": ["Cell 1 gave no response to a field. Its ε∞ was very uneven or far too large, as a level in the gap can make it, and is left out.", "HSE06's highest filled and lowest empty levels at Γ, which may be a defect's, lie 0.86, 1.34, 1.87, 2.07 eV apart in the cells. It puts the six levels on each side of the gap 0.55 eV further apart, on average, than r²SCAN does.", "The cells' own indices are 2.469, 2.349, 2.343, 2.285, and those cells' mean density is 3.303 g/cm³."]}, "run_times": ["melt and quench on a learned NEP in LAMMPS, and an anneal on PET-MAD-S 1.6, 6 runs (100 atoms): 1,332 to 1,372 s each on 4 vCPUs (AMD EPYC).", "r²SCAN+rVV10 relaxation in VASP, 6 runs (100 atoms): 454 to 1,043 s each on 16 vCPUs (AMD EPYC, Intel Xeon).", "r²SCAN response to a field in VASP, 4 runs (100 atoms): 1,489 to 3,418 s each on 16 vCPUs (AMD EPYC, Intel Xeon).", "r²SCAN+rVV10 force constants in VASP, 4 runs (100 atoms): 488 to 797 s each on 16 vCPUs (AMD EPYC, Intel Xeon).", "r²SCAN+rVV10 elastic constants in VASP, 6 runs (100 atoms): 660 to 2,412 s each on 16 vCPUs (AMD EPYC, Intel Xeon).", "HSE06 levels in VASP, 4 runs (100 atoms): 179 to 218 s each on 16 vCPUs (AMD EPYC, Intel Xeon).", "r²SCAN optical spectrum in VASP, 4 runs (100 atoms): 367 to 745 s each on 16 vCPUs (AMD EPYC, Intel Xeon)."]}